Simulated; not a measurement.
{"formula": "CrO3", "space_group": "Ama2", "property": "spin–orbit splittings at the band edges", "method": {"name": "r²SCAN with spin–orbit coupling", "program": "dft", "known_error": "In our tests on 11 semiconductors with no atom heavier than tellurium, r²SCAN's split-off energies were typically 5% under the measured ones (in Carrier and Wei, arXiv:cond-mat/0403409), while its gaps are usually too narrow, and its spin splittings have had only one test against measurement (Sakano et al., arXiv:1205.3005)."}, "notes": ["The bands, and so the gap, were made self-consistent with spin–orbit coupling, with no atom moved.", "Coordinates of k are in the reciprocal axes of the conventional cell.", "The remaining notes are on the crystal's structure and ground state.", "The gap in r²SCAN+rVV10 is typically 20 to 30% too narrow, by our tests."], "values": {"r²SCAN_gap_without_the_coupling_eV": 2.26, "r²SCAN_gap_with_the_coupling_eV": 2.26, "valence_top_at": "near k = (0.48, 0.5, 0.5)", "conduction_bottom_at": "near k = (0, 0, 0.4)", "valence_spin_splitting_meV": 0, "valence_spin_splitting_coefficient_α_eV_Å": "under 0.05", "conduction_spin_splitting_meV": 0}, "measured": ["Measured: band gap 2.0 eV.", "Measured: optical gap 2.0 eV (crystalline).", "Measured: optical gap 2.0 eV."], "structure": {"cell": {"a": 5.684, "b": 8.253, "c": 4.682}, "sites": [["Cr", "4b", 0.25, 0.1033, 0], ["O", "4a", 0, 0, 0.1158], ["O", "4b", 0.25, 0.1191, 0.6679], ["O", "4b", 0.25, 0.2778, 0.1312]], "relaxed_in": "r²SCAN+rVV10", "starting_structure": "a calculated one from the Materials Project"}, "ground_state": {"method": "r²SCAN+rVV10", "program": "dft", "energy_above_hull_meV_per_atom": 43, "magnetic_order": "none"}, "notes_on_the_results": {"notes": ["Without the coupling, neither edge is a threefold level that lies clear of the other bands, so no split-off energy is given.", "Spins at the valence edge: the band's two branches lie within 1 meV of each other. Near the zone-boundary point k = (0.5, 0.5, 0.5) they have no splitting that is linear in k, or one with a coefficient under 0.05 eV Å.", "Spins at the conduction edge: the band's two branches lie within 1 meV of each other. The edge is a valley away from the k-points at which time reversal makes them meet, so it has no Rashba coefficient."]}, "run_times": {"this_property": ["r²SCAN single point, 2 runs (8 atoms): 3 s (90 k-points) and 7 s (384 k-points) on 4 vCPUs (AMD EPYC).", "r²SCAN single point with band energies, 3 runs (8 atoms, 90 k-points): from 8 s (bands at 103 k-points) to 10 s (bands at 61 k-points) on 4 vCPUs (AMD EPYC), summing to 26 s.", "r²SCAN+SOC single point with band energies (8 atoms, 90 k-points, with a search for the band edges): 39 s on 16 vCPUs (AMD EPYC).", "Together these used 13 vCPU-minutes."]}}